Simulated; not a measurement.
{"formula": "C6H6AgClN4O4", "space_group": "P-1", "property": "band gap", "method": {"name": "HSE06, without phonons or spin–orbit coupling, but for the values that name the coupling", "program": "dft"}, "notes": ["HSE06's band edges were sought on its k-mesh, at points where the ground state's bands lie at or near their edges, and where its own levels pointed to a narrower gap. So a place that symmetry doesn't fix is usually taken from those bands, and is only rough.", "Coordinates of k are in the reciprocal axes of the conventional cell."], "structure": {"cell": {"a": 6.6, "b": 7.621, "c": 9.976, "alpha": 82.27, "beta": 74.84, "gamma": 78.73}, "sites": [["Ag", "2i", 0.2459, 0.045, 0.252], ["C", "2i", 0.2373, 0.1036, 0.5588], ["C", "2i", 0.2399, 0.9888, 0.948], ["C", "2i", 0.26, 0.8299, 0.6662], ["C", "2i", 0.2491, 1.0081, 0.688], ["C", "2i", 0.2602, 0.0774, 0.8133], ["C", "2i", 0.2971, 0.2468, 0.8269], ["O", "2i", 0.0801, 0.4186, 0.3008], ["O", "2i", 0.1873, 0.7018, 0.2226], ["O", "2i", 0.344, 0.5069, 0.3875], ["O", "2i", 0.424, 0.4347, 0.1541], ["N", "2i", 0.2426, 0.9917, 0.4657], ["N", "2i", 0.2564, 0.8262, 0.5329], ["N", "2i", 0.261, 0.0963, 0.0365], ["N", "2i", 0.2952, 0.2527, 0.9611], ["H", "2i", 0.2107, 0.8542, 0.9852], ["H", "2i", 0.2257, 0.2461, 0.529], ["H", "2i", 0.2659, 0.7166, 0.4818], ["H", "2i", 0.2755, 0.7084, 0.7343], ["H", "2i", 0.3338, 0.3492, 1.0066], ["H", "2i", 0.3244, 0.3601, 0.7513], ["Cl", "2i", 0.2565, 0.5162, 0.2663]], "relaxed_in": "r²SCAN+rVV10", "starting_structure": "a measured one from the Crystallography Open Database"}, "values": {"band_gap_eV": 4.74, "gap_type": "indirect", "valence_top_at": "near k = (0.11, −0.43, 0)", "conduction_bottom_at": "zone-boundary point k = (0, 0, 0.5)", "least_direct_gap_eV": 4.86, "least_direct_gap_at": "zone-boundary point k = (0, 0, 0.5)", "band_gap_with_spin_orbit_eV": 4.73}, "ground_state": {"method": "r²SCAN+rVV10", "program": "dft", "energy_above_hull_meV_per_atom": 611, "band_gap_eV": 3.79, "magnetic_order": "none"}, "notes_on_the_results": {"notes": ["The gap with spin–orbit coupling is HSE06's, less the 0.01 eV that the coupling takes from the gap in r²SCAN on this structure.", "The remaining notes are on the crystal's structure and ground state.", "Its volume ends 7% smaller than in the measured structure from which it began. The calculation leaves out thermal and zero-point expansion."], "on_the_method": {"known_error": "In our tests on crystals other than halides to which it gave 4 to 6 eV, HSE06 missed 14 measured band gaps by 0.4 eV on average, nearly always too narrow, and 28 edges of absorption by as much, either way."}}, "run_times": {"this_property": ["HSE06 single point with band energies (44 atoms, 12 k-points, bands at 10 k-points): 48 s on 16 vCPUs (AMD EPYC).", "r²SCAN single point, 2 runs (44 atoms): 9 s (18 k-points) and 18 s (90 k-points) on 16 vCPUs (AMD EPYC).", "r²SCAN single point with band energies, 3 runs (44 atoms, 18 k-points): from 9 s (bands at 15 k-points) to 24 s (bands at 114 k-points) on 16 vCPUs (AMD EPYC), summing to 50 s.", "r²SCAN+SOC single point with band energies (44 atoms, 18 k-points, with a search for the band edges over many further k-points): 32 s on 16 vCPUs (AMD EPYC).", "Together these used 42 vCPU-minutes.", "Of these, the runs added for a study of the band edges with spin–orbit coupling (methods run: r²SCAN, r²SCAN+SOC) used 29 vCPU-minutes.", "A calculation may also rest on runs that weren't added for it."]}}